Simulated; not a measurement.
{"formula": "Na2Al2Si3O10·2H2O", "space_group": "Fdd2", "property": "surface energy and band edges", "of": {"face": "(3 1 1)", "terminations": ["AlO, with Na at 0.19 Å beneath it as cut", "Al2O2, with O2H at 0.40 Å beneath it as cut"]}, "method": {"name": "r²SCAN on a slab", "program": "dft"}, "notes": ["The cut parts a slightly buckled plane of atoms, and a face that ends in the whole plane can have very different values.", "The slab's two sides differ, so its energy and stress are their means, and any pair of numbers is in the order of the terminations.", "The slab is bare and stoichiometric. A learned potential (PET-OMat) chose its cut.", "The remaining notes are on the crystal's structure and ground state.", "The gap in r²SCAN is typically 20 to 30% too narrow, by our tests."], "caution": "Some of these results are doubtful; see the notes after them.", "values": {"mean_surface_energy_J_per_m2": null, "ionisation_energy_eV": null, "electron_affinity_eV": null}, "structure": {"cell": {"a": 18.266, "b": 18.591, "c": 6.585}, "sites": [["Na", "16b", 0.0297, 0.2193, 0], ["Al", "16b", 0.0366, 0.4054, 0.2523], ["H", "16b", 0.051, 0.3562, 0.8309], ["H", "16b", 0.1026, 0.3118, 0.6875], ["Si", "8a", 0, 0, 0.3672], ["Si", "16b", 0.0975, 0.0382, 0.9944], ["O", "16b", 0.0225, 0.4308, 0.0002], ["O", "16b", 0.0449, 0.0978, 0.8914], ["O", "16b", 0.0559, 0.3108, 0.7567], ["O", "16b", 0.0702, 0.0226, 0.2277], ["O", "16b", 0.0687, 0.3167, 0.2577], ["O", "16b", 0.0984, 0.4641, 0.3672]], "relaxed_in": "r²SCAN", "starting_structure": "a measured one from the Crystallography Open Database", "slab": {"atoms": 230, "thickness_A": 21.7, "surface_cell": {"a": 9.86, "b": 13.45, "gamma": 104.2}}}, "ground_state": {"method": "r²SCAN", "program": "dft", "energy_above_hull_meV_per_atom": 0, "magnetic_order": "none"}, "notes_on_the_results": {"notes": ["As cut, the slab has an electric field inside, from a polar cut or from charge that passes between its sides, and it wasn't relaxed. Another termination of this face needn't have one. Such a field tilts a slab's levels, and makes its energy depend on its thickness. So its figures are unreliable, and none is given as a value.", "The cut breaks 5.4 Na–O (2.36 to 2.58 Å), 3.9 Al–O (1.74 to 1.75 Å) and 1.6 Si–O (1.61 to 1.64 Å) bonds per nm², besides 1.6 H···O (2.10 Å) hydrogen bonds, for the two new faces together.", "The remaining notes are on the crystal's structure and ground state.", "Learned potentials relaxed some other structures of this formula and put them higher, and DFT didn't calculate them, so one may still be lower."], "on_the_method": {"known_error": "None applies, since it gives no value."}}, "run_times": {"this_property": ["The learned potential PET-OMat, first guess at the structure, which DFT may not use (46 atoms): 18 s on 4 vCPUs (Intel Xeon).", "The learned potential PET-OMat, screening and relaxations of candidate slabs, 6 runs: from 8 s (at most 128 atoms) to 18 min (at most 200 atoms, 9 faces) on 16 vCPUs, summing to 52 min.", "r²SCAN relaxation in a fixed cell, 5 runs (6 k-points, cell with vacuum): from 53 s (92 atoms, 8 steps) to 2.5 min (138 atoms, 9 steps) on 16 vCPUs (Intel Xeon), summing to 7.1 min.", "r²SCAN single point, 17 runs: from 13 s (46 atoms, 32 k-points) to 24 min (230 atoms, 30 k-points, cell with vacuum) on 16 vCPUs, summing to 60 min.", "r²SCAN single point with band energies, 2 runs (138 atoms, 12 k-points, bands at 17 k-points, cell with vacuum): 3.3 to 5.8 min each on 16 vCPUs (Intel Xeon).", "r²SCAN single point with band energies, 2 runs (46 atoms, bands at 1 k-point): 36 s (12 k-points) and 50 s (24 k-points) on 4 vCPUs (Intel Xeon).", "HSE06 single point with band energies (46 atoms, 12 k-points, bands at 1 k-point): 35 s on 16 vCPUs (Intel Xeon).", "HSE06 single point, 2 runs (92 atoms, 4 k-points, cell with vacuum): 1.9 to 2.4 min each on 16 vCPUs (Intel Xeon).", "Together these used 35 vCPU-hours.", "These runs were for 5 cuts of its faces together."]}}